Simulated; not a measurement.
{"material": "amorphous SiO₂/largely crystalline HfO₂ with an oxide layer of Tm", "family": "dipole layers between amorphous silica and largely crystalline hafnia", "design": {"dopant": "Tm", "codopant": null, "share": 50}, "added_cations_1e14_per_cm2": {"Tm": 7.26}, "method": "Learned potentials made this structure. NEP89 quenched the two films, and PET-MAD relaxed them, and then, with every mass set to 25 u, melted the middle of the stack at 5000 K, held it at 3200 K for 4.5 ps, cooled it to 1400 K in 9 ps and then to 100 K, and relaxed it. r²SCAN in our DFT code at 500 eV (PAW, Γ point, dipole correction) then relaxed it for up to 12 steps, towards 0.12 eV/Å. Atoms tagged 0 stayed where the potentials put them, and those tagged 2 moved as one body. The undoped stacks' and crystalline oxides' values were calculated beforehand in our DFT code, with the same PAW files. A threshold shift is the vacuum step of a blank, which is the same stack with a layer of HfO₂, less this stack's. The learned potential is poor for open 4f shells, so it melted Lu in place of Tm, and only the DFT relaxation tells the two apart. There Tm is trivalent, with its 4f electrons held in the core, so their levels are left out of the gap.", "check_against_measurements": "This method missed its check: for six elements, differences between mean shifts were 0.32 V off, where 0.25 was allowed and predicting no change gives 0.44. That supports a large change's direction, and not its size. The other quantities are unchecked. No measured shift was compared for Tm.", "limits": "There is no silicon channel, gate metal or fixed charge, and the layer was put at the interface by hand. The potentials have no explicit long-range electrostatics. PET-MAD's energies favour large dipoles more than r²SCAN's do, so it probably exaggerates differences between layers. The slab's free faces can set its gap. The melt's height is fixed by an assumed volume for each oxide, which the added thickness mostly repeats.", "note": "This is one small glass. Its step scatters from glass to glass by 0.6 to 1.2 V, depending on the layer, so only the mean of many is a prediction. A state's shares are as our DFT code divides it among the atoms, and another division would give other shares.", "caution": "Some of these results are doubtful; see the notes after them.", "zero_of_the_shifts": "The blank only adds HfO₂ to HfO₂, which should shift nothing, yet its vacuum step lies 0.26 ± 0.05 V from that of the stack with no layer, for an unknown cause. So the zero of these shifts is unsure by about that much, and those from the blank were mostly more negative than the measured ones.", "threshold_shift_of_all_cells_V": {"mean": -0.266, "standard_error": 0.083, "cells": 126, "mean_from_the_stack_with_no_layer": -0.01}, "r2SCAN": {"vacuum_step_hafnia_less_silica_eV": -1.444, "slab_gap_eV": 4.419, "highest_filled_state_shares": {"O": 0.96, "Si": 0.03, "Hf": 0.0, "Tm": 0.01}, "lowest_empty_state_shares": {"O": 0.42, "Si": 0.0, "Hf": 0.56, "Tm": 0.02}, "threshold_shift_V": -0.174, "largest_force_left_eV_per_angstrom": 0.081, "dopants": {"Tm": {"effective_coordination_number": 5.54, "oxygen_bond_angstrom": 2.22, "share_of_its_oxygens_on_Si": 0.53, "share_of_its_oxygens_on_Hf": 0.5}}, "Si_O_Si_bridges": 40, "oxygens_on_one_Si": 16, "O_O_bonds": 0}, "structure_from_the_learned_potentials": {"cell_angstrom": [10.5, 10.5, 30.0], "elements": "O O O O O O Si Si O Si Si O Si Si O O O Si O O O O O Si O Si O O O O O O Si O O Si Si Si O Si O O O O Si O O O Si O O Si Si Si O Si O O O Si O Si O O O Si O O O Si O O O Hf O Hf O O Hf O O O O O Hf Hf O O O O O O Hf O Hf O O O O Hf O O O O O O Hf Hf Hf Hf O O Hf O O O Hf Hf O O O Hf O O O Hf Hf Hf O Hf O O O Hf Hf O O Hf O O O O O Hf Tm Tm O Tm Tm O Tm O O O Tm O Tm O O O O O Tm O", "tags": "01001011010111000000111110000110010111011001010100001110001000111111111121122112221212221211211211112221111212112222212221212222212112111211211111111111111111111111", "positions_angstrom": [[6.141, 8.973, 7.773], [0.398, 3.661, 12.942], [9.391, 1.949, 9.532], [10.166, 5.298, 6.726], [1.129, 7.784, 10.284], [6.963, 2.756, 8.885], [8.352, 3.197, 9.633], [0.57, 0.29, 14.727], [1.742, 6.793, 5.954], [4.614, 8.867, 10.968], [8.683, 5.002, 7.333], [8.655, 0.289, 11.608], [5.573, 3.969, 14.484], [3.105, 4.3, 15.679], [5.403, 3.307, 6.927], [3.148, 7.397, 8.131], [1.824, 9.548, 8.456], [3.17, 6.574, 6.727], [3.683, 3.306, 8.905], [4.172, 9.455, 9.522], [5.815, 9.783, 11.47], [5.868, 2.867, 15.632], [8.367, 4.89, 13.398], [3.524, 3.332, 10.529], [4.934, 7.282, 10.72], [0.199, 6.823, 6.477], [8.494, 9.266, 7.049], [4.538, 7.1, 5.998], [6.724, 8.22, 5.477], [4.18, 2.072, 11.252], [1.928, 5.866, 12.339], [7.877, 6.436, 7.111], [0.592, 8.653, 9.043], [1.942, 3.543, 10.825], [10.077, 9.801, 9.526], [9.016, 0.401, 10.024], [0.771, 6.878, 11.55], [6.075, 9.861, 14.835], [7.638, 0.006, 9.287], [7.383, 4.34, 12.252], [6.198, 0.105, 16.254], [3.407, 5.007, 6.978], [8.854, 4.558, 8.906], [0.007, 5.512, 11.021], [5.357, 8.448, 6.416], [6.252, 3.379, 13.058], [4.016, 9.436, 6.758], [3.458, 0.374, 17.087], [8.147, 7.855, 6.267], [7.968, 3.675, 6.647], [6.979, 1.038, 6.94], [7.304, 10.127, 7.76], [3.206, 9.483, 13.68], [5.302, 5.742, 10.435], [7.152, 0.106, 13.786], [4.506, 4.257, 7.894], [0.11, 7.644, 7.879], [5.345, 5.358, 8.807], [6.165, 8.276, 15.03], [3.329, 9.028, 8.206], [9.567, 7.525, 5.499], [6.842, 2.643, 7.275], [8.052, 3.298, 11.217], [6.01, 5.497, 14.713], [3.424, 9.027, 12.12], [8.505, 9.927, 13.005], [4.232, 4.714, 11.054], [1.956, 0.022, 13.849], [6.677, 5.479, 11.317], [1.064, 4.479, 11.788], [9.772, 10.386, 13.884], [0.497, 1.897, 15.184], [10.392, 3.596, 24.521], [5.03, 1.574, 16.987], [3.498, 7.863, 20.373], [10.39, 10.286, 22.995], [5.14, 9.168, 22.708], [6.899, 5.326, 20.893], [5.138, 6.722, 20.327], [5.14, 6.446, 22.509], [5.141, 3.916, 22.699], [6.888, 3.597, 24.518], [1.47, 5.417, 18.872], [8.64, 9.171, 22.703], [5.071, 1.51, 20.436], [6.89, 5.035, 22.989], [10.392, 6.402, 24.461], [10.388, 1.153, 24.472], [8.553, 2.866, 18.896], [1.639, 9.166, 22.704], [3.193, 2.956, 16.646], [3.452, 5.38, 20.743], [1.639, 7.694, 24.092], [3.411, 0.123, 20.771], [6.915, 4.048, 19.304], [8.641, 3.921, 22.706], [8.554, 5.409, 18.935], [1.43, 0.237, 18.89], [10.31, 5.301, 20.838], [6.9, 9.404, 19.093], [5.148, 1.195, 22.511], [8.64, 6.448, 22.506], [3.387, 8.842, 24.523], [6.893, 0.02, 20.833], [5.325, 2.844, 18.594], [10.347, 0.05, 20.877], [9.31, 6.361, 17.156], [1.64, 2.447, 24.097], [8.704, 6.738, 20.458], [5.139, 7.695, 24.095], [10.399, 7.874, 20.694], [1.437, 2.815, 18.685], [10.392, 5.033, 22.989], [3.391, 6.4, 24.464], [1.644, 6.443, 22.506], [10.388, 8.843, 24.52], [3.39, 10.28, 22.994], [10.429, 9.309, 19.232], [6.889, 6.403, 24.464], [6.89, 8.844, 24.521], [8.641, 1.201, 22.512], [1.644, 1.545, 20.426], [1.642, 3.914, 22.702], [0.344, 7.75, 12.799], [3.391, 3.594, 24.52], [3.391, 5.032, 22.99], [8.639, 7.698, 24.091], [5.142, 2.449, 24.094], [3.393, 1.152, 24.464], [8.626, 1.437, 20.401], [1.636, 1.194, 22.514], [6.945, 7.872, 20.416], [3.392, 2.644, 20.376], [6.89, 10.286, 22.996], [10.345, 4.035, 19.131], [10.365, 2.573, 20.646], [8.963, 7.946, 18.541], [8.64, 2.448, 24.098], [5.411, 5.471, 18.748], [6.823, 2.597, 20.719], [6.894, 1.154, 24.472], [0.691, 10.082, 16.172], [1.652, 4.83, 15.208], [1.718, 6.766, 20.331], [3.369, 9.438, 18.835], [5.632, 1.121, 12.313], [3.74, 5.438, 16.652], [3.34, 4.224, 18.787], [1.428, 6.881, 14.353], [8.212, 8.381, 12.972], [10.254, 3.896, 14.861], [9.979, 4.446, 17.064], [4.642, 10.367, 14.044], [7.535, 6.452, 16.521], [7.832, 6.808, 14.276], [1.538, 8.162, 18.758], [1.617, 1.375, 17.04], [9.922, 6.57, 15.26], [5.314, 8.178, 18.347], [8.64, 0.002, 18.89], [3.024, 8.217, 14.649], [3.943, 3.977, 14.32], [5.431, 6.768, 16.582], [5.395, 0.302, 18.816]]}, "structure_after_r2SCAN": {"cell_angstrom": [10.5, 10.5, 30.0], "elements": "O O O O O O Si Si O Si Si O Si Si O O O Si O O O O O Si O Si O O O O O O Si O O Si Si Si O Si O O O O Si O O O Si O O Si Si Si O Si O O O Si O Si O O O Si O O O Si O O O Hf O Hf O O Hf O O O O O Hf Hf O O O O O O Hf O Hf O O O O Hf O O O O O O Hf Hf Hf Hf O O Hf O O O Hf Hf O O O Hf O O O Hf Hf Hf O Hf O O O Hf Hf O O Hf O O O O O Hf Tm Tm O Tm Tm O Tm O O O Tm O Tm O O O O O Tm O", "tags": "01001011010111000000111110000110010111011001010100001110001000111111111121122112221212221211211211112221111212112222212221212222212112111211211111111111111111111111", "positions_angstrom": [[6.141, 8.973, 7.773], [0.315, 3.653, 12.835], [9.391, 1.949, 9.532], [10.166, 5.298, 6.726], [1.162, 7.796, 10.27], [6.963, 2.756, 8.885], [8.357, 3.194, 9.619], [0.494, 0.293, 14.709], [1.742, 6.793, 5.954], [4.588, 8.875, 10.976], [8.683, 5.002, 7.333], [8.64, 0.374, 11.582], [5.485, 4.103, 14.324], [3.016, 4.41, 15.488], [5.403, 3.307, 6.927], [3.148, 7.397, 8.131], [1.824, 9.548, 8.456], [3.17, 6.574, 6.727], [3.683, 3.306, 8.905], [4.172, 9.455, 9.522], [5.811, 9.775, 11.451], [5.845, 3.052, 15.499], [8.343, 4.899, 13.366], [3.503, 3.352, 10.521], [4.885, 7.283, 10.743], [0.199, 6.823, 6.477], [8.494, 9.266, 7.049], [4.538, 7.1, 5.998], [6.724, 8.22, 5.477], [4.13, 2.068, 11.232], [1.896, 5.883, 12.333], [7.877, 6.436, 7.111], [0.592, 8.653, 9.043], [1.924, 3.612, 10.776], [10.077, 9.801, 9.526], [9.024, 0.408, 10.004], [0.77, 6.913, 11.541], [6.075, 9.994, 14.769], [7.638, 0.006, 9.287], [7.372, 4.377, 12.193], [6.246, 0.256, 16.178], [3.407, 5.007, 6.978], [8.854, 4.558, 8.906], [-0.027, 5.573, 11.002], [5.357, 8.448, 6.416], [6.192, 3.466, 12.946], [4.016, 9.436, 6.758], [3.448, 0.534, 16.869], [8.147, 7.855, 6.267], [7.968, 3.675, 6.647], [6.979, 1.038, 6.94], [7.304, 10.127, 7.76], [3.218, 9.559, 13.686], [5.289, 5.76, 10.425], [7.159, 0.192, 13.709], [4.506, 4.257, 7.894], [0.11, 7.644, 7.879], [5.345, 5.358, 8.807], [6.195, 8.414, 14.947], [3.329, 9.028, 8.206], [9.567, 7.525, 5.499], [6.842, 2.643, 7.275], [8.021, 3.287, 11.197], [5.894, 5.645, 14.51], [3.413, 9.079, 12.13], [8.476, 9.958, 12.933], [4.252, 4.708, 11.057], [1.92, 0.038, 13.891], [6.704, 5.532, 11.26], [1.028, 4.518, 11.747], [9.742, 10.312, 13.851], [0.378, 1.92, 15.063], [10.364, 3.876, 24.297], [5.009, 1.736, 16.824], [3.473, 8.099, 20.206], [10.362, 10.566, 22.771], [5.113, 9.448, 22.484], [6.841, 5.584, 20.662], [5.121, 6.97, 20.087], [5.112, 6.726, 22.285], [5.113, 4.197, 22.475], [6.861, 3.877, 24.294], [1.436, 5.637, 18.662], [8.612, 9.452, 22.478], [5.047, 1.763, 20.23], [6.862, 5.315, 22.765], [10.365, 6.682, 24.236], [10.36, 1.433, 24.248], [8.516, 3.079, 18.683], [1.612, 9.447, 22.48], [3.179, 3.106, 16.48], [3.429, 5.621, 20.509], [1.612, 7.974, 23.868], [3.39, 0.376, 20.582], [6.887, 4.271, 19.099], [8.614, 4.202, 22.482], [8.54, 5.615, 18.775], [1.459, 0.447, 18.713], [10.302, 5.574, 20.628], [6.871, 9.649, 18.864], [5.12, 1.476, 22.287], [8.613, 6.729, 22.282], [3.36, 9.122, 24.298], [6.875, 0.276, 20.605], [5.301, 3.049, 18.398], [10.321, 0.301, 20.63], [9.224, 6.53, 16.98], [1.613, 2.728, 23.873], [8.685, 7.005, 20.243], [5.112, 7.976, 23.871], [10.37, 8.147, 20.449], [1.411, 3.032, 18.481], [10.365, 5.313, 22.765], [3.363, 6.68, 24.24], [1.617, 6.724, 22.282], [10.361, 9.124, 24.295], [3.362, 10.561, 22.77], [10.42, 9.54, 18.953], [6.862, 6.683, 24.239], [6.863, 9.125, 24.297], [8.614, 1.481, 22.287], [1.619, 1.783, 20.221], [1.614, 4.194, 22.478], [0.374, 7.82, 12.771], [3.364, 3.874, 24.295], [3.364, 5.312, 22.765], [8.612, 7.979, 23.867], [5.114, 2.729, 23.869], [3.365, 1.432, 24.24], [8.607, 1.664, 20.174], [1.609, 1.474, 22.29], [6.933, 8.13, 20.191], [3.364, 2.883, 20.165], [6.863, 10.567, 22.772], [10.327, 4.261, 18.942], [10.336, 2.827, 20.448], [8.938, 8.154, 18.296], [8.613, 2.728, 23.874], [5.355, 5.686, 18.498], [6.799, 2.854, 20.52], [6.867, 1.434, 24.247], [0.573, 10.171, 16.2], [1.525, 4.842, 15.051], [1.689, 7.002, 20.113], [3.357, 9.652, 18.669], [5.72, 1.181, 12.138], [3.6, 5.615, 16.409], [3.309, 4.443, 18.581], [1.419, 6.962, 14.353], [8.154, 8.43, 12.793], [10.088, 3.917, 14.726], [9.919, 4.616, 16.883], [4.637, 10.473, 14.009], [7.442, 6.507, 16.359], [7.768, 6.889, 14.138], [1.538, 8.368, 18.538], [1.609, 1.559, 16.871], [9.844, 6.76, 15.11], [5.272, 8.369, 18.179], [8.611, 0.223, 18.659], [3.084, 8.282, 14.658], [3.862, 4.071, 14.142], [5.331, 6.913, 16.417], [5.335, 0.511, 18.637]]}, "notes_on_the_results": {"known_limit": "Where our DFT code holds a lanthanide's 4f shell in the core, it uses pslibrary's PAW files with an added f projector. That projector was set by agreement with VASP, so a repeat in VASP isn't wholly independent. "}, "run_times": ["melt and quench of 2 cells with the learned potential PET-MAD, 64 runs (164 atoms): 2,026 to 4,630 s each on 4 vCPUs (AMD EPYC, Intel Xeon).", "r²SCAN relaxation in our DFT code, 127 runs (164 atoms): 117 to 1,345 s each on 16 vCPUs (AMD EPYC, Intel Xeon).", "HSE06 single point in our DFT code, 4 runs (164 atoms): 503 to 930 s each on 16 vCPUs (AMD EPYC, Intel Xeon)."]}